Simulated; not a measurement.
{"formula": "Y2S3", "space_group": "Pnma", "property": "point defect", "of": {"defect": "La on Y's site", "site": ["Y", "4c", 0.1916, 0.25, 0.5046]}, "method": {"name": "HSE06 supercell at one k-point, with the atoms held where r²SCAN left them after a search in PBEsol, and corrected for its size", "program": "VASP 6.6.1, with our DFT code for the band gap and the permittivities, and pydefect 0.10.1 for the correction"}, "notes": ["Where La has a partly filled d or f shell, its levels are less sure, since its structures and spins come from semilocal functionals, and a hybrid too can misplace such a shell.", "An electron that might trap itself beside it wasn't sought. This La has no valence electron left to give once the defect's charge is 0, so at +2 the further holes are on the host's atoms. Only the nearest neighbours are listed, so longer bonds may be left out.", "The remaining notes are on the crystal's structure and ground state.", "A real form can lie above another if it is made at high pressure or temperature. DFT can also misrank two forms, as r²SCAN puts rutile above anatase, and hcp Co above bcc."], "caution": "Some of these results are doubtful; see the notes after them.", "structure": {"cell": {"a": 10.638, "b": 3.872, "c": 10.512}, "sites": [["Y", "4c", 0.0099, 0.25, 0.1869], ["Y", "4c", 0.1916, 0.25, 0.5046], ["S", "4c", 0.1188, 0.25, 0.9445], ["S", "4c", 0.273, 0.25, 0.1949], ["S", "4c", 0.4535, 0.25, 0.8729]], "relaxed_in": "r²SCAN", "starting_structure": "a calculated one from the Materials Project"}, "values": {"host_band_gap_eV": 1.45, "stable_charges": null, "transition_levels": [{"charges": "+2/0", "above_valence_band_eV": null, "below_conduction_band_eV": null}]}, "ground_state": {"method": "r²SCAN", "program": "our DFT code", "energy_above_hull_meV_per_atom": 17, "magnetic_order": "none"}, "notes_on_the_results": {"notes": ["Charges from +2 to −2 were calculated, in a supercell of 60 atoms whose images lie 10.5 Å apart. There, at one mean-value k-point, away from Γ, VASP relaxed 17 defect structures with PBEsol, and then, with r²SCAN, the best at each charge that the defect held. A relaxation stops, often at its first step in the second functional, once it is predicted to gain under 4 meV more in the first or 8 meV in the second, and that gain is counted. One that runs out of steps may have up to 50 meV left. The size correction (after Kumagai and Oba) uses a static permittivity of 16.5 to 18.2 by axis. Of two sites it is on the one that is lowest at a charge of 0, by 0.25 eV in PBEsol. Its other charges were started only there, and on another site its levels may differ.", "VASP then ran HSE06 on two of the defect's structures and on the perfect cell, with the atoms held. Those are the states that were stable in r²SCAN or might become so, with any other spin that lay lowest in PBEsol but that neither of the two could hold, and the hybrid hasn't tested any other charge. The valence-band top is the perfect cell's highest level, moved by r²SCAN's step from its k-point to the true top, and the gap of 1.5 eV is HSE06's by our DFT code.", "The study in r²SCAN has these doubts. At a charge of +2, but for the move of the valence-band top to HSE06's, holes are bound hardly more deeply than in the perfect crystal, if at all, and may lie on the host. So that charge isn't counted. Whether a charge more positive than 0 is stable isn't known, since that turns on an energy that this method can't give. The hybrid ran only on its structures, so a level beside a charge of +2 isn't settled here either.", "As the Fermi level rises through the gap, the defect's charge seems to go from +2 to 0. (+2/0) isn't settled: at a charge of +1, its electron might trap itself in so polar a crystal, and no distortion that would trap it was calculated. Whatever that state's energy, the charges +2 and 0 cross 0.05 eV above the valence-band top and 1.40 eV below the conduction-band bottom. The charge of 0 may not be stable at all, since the state at a charge of +1 may lie lower. No negative state was found to be stable in the gap.", "Counting from the valence-band top, the study from r²SCAN's energies, in the same gap, has (+2/0) unsettled at 0.00 eV. Not all of that study's levels are settled.", "At a charge of 0, it has 8 S at 2.91 to 3.34 Å, where Y had 8 S at 2.81 to 3.37 Å. At a charge of +2, it has 8 S at 2.78 to 3.18 Å, where Y had 8 S at 2.81 to 3.37 Å, and two S have formed a bond of 2.13 Å.", "The remaining notes are on the crystal's structure and ground state.", "The crystal lies 17 meV per atom above another structure of this formula, one built by analogy with a form of Tm₂S₃, in space group Ia-3.", "Another structure of this formula, a measured one (COD 4030479) in space group P2_1/m, lies 7 meV per atom below the crystal.", "At its size, the gap in r²SCAN is typically 20 to 40% too narrow, by our tests, and can be under half the real one."], "on_the_method": {"known_error": "This sort of defect wasn't checked systematically, but donors' levels deeper than 0.1 eV were 0.3 eV from measured ones on average, and anion vacancies' 0.5 eV."}}, "run_times": {"this_property": ["Our DFT code, r²SCAN single point (20 atoms, 24 k-points): 11 s on 4 vCPUs (Intel Xeon).", "Our DFT code, HSE06 single point (20 atoms, 32 k-points): 57 s on 32 vCPUs (Intel Xeon).", "Our DFT code, r²SCAN single point with band energies (20 atoms, 48 k-points, bands at 4 k-points): 18 s on 4 vCPUs (Intel Xeon).", "Our DFT code, r²SCAN DFPT Γ-point phonons, permittivity and Born charges with their ground state (20 atoms, 72 k-points, further k-points of its own for the field's response): 2.7 min on 16 vCPUs (AMD EPYC).", "pydefect, finite-size charge corrections, 20 runs: 2 to 6 s each on 4 vCPUs, summing to 67 s.", "Its runs, timed or not, include those on the perfect crystal, and the semilocal search for the defect's structures."]}}